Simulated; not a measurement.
{"step": "AlH3(N(CH3)3)* → AlH3* + N(CH3)3*", "covered_by": "I*, 6 in the cell, or 5.3 a nm²", "face": "Mo(110)", "about": "Part of a network of reactions for the thermal atomic layer deposition of Mo on itself. The slab was cut from the crystal at rev-vdW-DF2's lattice (a = 3.149 Å), and is 6.7 Å thick, with its lowest 50% of atoms held. In rev-vdW-DF2's tests of this slab with Cl, CO and an adatom, a finer k-mesh than the energies' moved an energy of adsorption by up to 0.03 eV (1.5%), a wider cell (where the site was the same) by 0.02 eV (0.8%), and more held layers by 0.02 eV (0.9%), where the percentages are of those energies' mean size. ", "method": "Plane-wave PAW DFT in our DFT code. rev-vdW-DF2 made the structures and vibrations, from starts that learned potentials proposed, and r²SCAN+rVV10, optB88-vdW and RPBE are single points on those structures. optB88-vdW is close kin to rev-vdW-DF2, so their agreement shows little. RPBE has no dispersion, so it binds large fragments too weakly, to the slab and to each other. A star marks what is adsorbed. Energies are electronic, with no zero-point energy unless they say so. PET-MAD ran with D3 dispersion. The slab is Mo64, with its lowest 32 atoms held, in a cell of 1.12 nm² by 27.5 Å, with a dipole correction. Its k-mesh is 2×2 shifted for structures and 3×3 for energies, which are extrapolated from a Gaussian smearing of 0.2 eV. Each energy had a search for lower electronic states. rev-vdW-DF2's also tested for a magnet, and the other methods have spin only where it found one. In a bond or a structure the slab's atoms are marked (s) and the layer's (l), and z is from the slab's highest atom under the layer alone. Atoms count as bonded within 1.22 times the sum of their covalent radii plus 0.1 Å, and hollows of different stacking aren't told apart. Wavenumbers are with the slab held still, so by the reduced mass the stretch of a bond to one of its atoms is too low, by up to about half where that atom is much the lighter. The layer is held still too, so the stretch of a heavy atom's bond to one of its light atoms can be several times too low. The layer's copies are spectators, and whatever the equation names is added to them. Every structure has that same count, which stay whole on the slab but are arranged anew, and its energy is taken against the layer alone, as its own search arranged it, which needn't be the lowest way. What is added can squeeze the spectators into the rest of a small cell, which can cost more than on a wide face at this coverage. Only a metal atom that is added, bare or in a complex, may bond to spectators, and not if one of its ligands is their like. Any other bond to one counts as another species, and so as another step. Whether such a layer would form, or last at a process's temperature, isn't tested here. Each reactant and product is at its lowest found, in a cell of its own with the whole layer. But AlH3(N(CH3)3)* was sought by landing the free molecule, so a lower form may lie behind a barrier. A path may pass through such a form, and the values still count from the given one.", "the_layer_alone_in_rev-vdW-DF2": {"copies_by_their_bonds": {"I to 3 Mo": 6}}, "search": "The learned potential PET-MAD began 36 scans and 80 guesses with the bonds half made, tried tops in 64 further arrangements of the spectators, and refined the lowest. A further search put DFT's top on the clean face among the spectators. DFT tried only the lowest few paths, and a lower one may exist. Moves between sites, of the spectators too, are taken to be faster than the step.", "known_errors": ["Against 15 barriers of small molecules on Ru, Rh, Ir and NiAl, derived from measurements (three are those of functionals that match molecular beams, one of them RPBE), the mean absolute error was 0.41 eV (46% of the mean size) in rev-vdW-DF2, 0.50 (55%) in r²SCAN+rVV10, 0.35 (39%) in optB88-vdW and 0.16 (18%) in RPBE. On average rev-vdW-DF2 put the 7 from the gas 0.56 eV (77%) too low, the 5 splittings on the surface 0.29 eV (31%) too low and the 3 recombinations 0.28 eV (22%) too high. In rev-vdW-DF2, 29 differences between them of over 0.2 eV (0.87 on average) were 58% off, and 86% had the right sign. So rev-vdW-DF2 missed our pass mark (0.2 eV and 25%, with differences under 50% off and 85% right in sign). RPBE met it. Trends between faces are barely tested. No measured case had a halogen, a precursor or a large ligand, or was on Mo or a silicide.", "In all 26 whole reactions that were checked against tabulated enthalpies (of metal halides, carbonyls and RuO₄), all four methods put the way from the gaseous precursor to the film too far uphill, by a mean 1.6 to 1.9 eV a molecule (47% to 57% of the mean size). Their spread doesn't show this error, and how it's shared among the steps is unknown.", "That check is of clean faces. Among spectators only two values were checked, water's binding among O on Ru and CO's barrier to burning among O on Rh (with 0.44 of a layer, against the measured 0.5), and the mean absolute error was 0.18 eV (20% of the mean size) in rev-vdW-DF2, 0.33 (37%) in r²SCAN+rVV10, 0.18 (21%) in optB88-vdW and 0.27 (30%) in RPBE. These are too few for a pass.", "A lower arrangement may exist. A fragment that is no step's reactant has seldom had such a start.", "Of 161 random states and tops on covered faces, a search twice as long from another seed found one lower by over 0.1 eV for 29 (18%), by 1.12 eV at most, and only a higher one for 25. It found one for 1 of the 2 that had none.", "In 14 random cases with no spin in the narrower cells, VASP's r²SCAN+rVV10 gave the saddles' heights over their two ends within 0.008 eV of this program's on average (1.0% of their mean size), and 0.04 eV at worst."], "outcome": "On the lowest proposed path DFT found no saddle, and its products relaxed straight back to the reactants. The path may rise further, so the barrier is a lower bound for it. The top is no stationary point: DFT relaxed it with its reacting coordinates held where PET-MAD's path was highest, and with springs on any other bond within the adsorbate that was about to part.", "top_above_the_reactants_eV": {"covered": {"rev-vdW-DF2": 1.58, "r²SCAN+rVV10": 1.78, "optB88-vdW": 1.67, "RPBE": 0.97, "range": "0.81 eV, 54% of their mean size (0.20 eV without RPBE)"}, "clean": {"rev-vdW-DF2": 1.39, "r²SCAN+rVV10": 1.5, "optB88-vdW": 1.38, "RPBE": 1.48}}, "top_above_the_free_molecule_eV": {"covered": {"rev-vdW-DF2": -0.86, "r²SCAN+rVV10": -0.98, "optB88-vdW": -0.73, "RPBE": -0.01, "range": "0.97 eV, 150% of their mean size (0.25 eV without RPBE)", "signs": "too near zero to tell"}, "clean": {"rev-vdW-DF2": -2.15, "r²SCAN+rVV10": -2.45, "optB88-vdW": -2.04, "RPBE": -1.11}}, "entrance": "PET-MAD pressed the molecule through the layer onto the slab and lifted it off in several ways, and DFT relaxed only the highest point of the lowest one or two, with the height of its centre held and springs that keep its bonds from stretching far, which can raise it. A point whose layer then moved by over 0.8 Å is passed over, so the easiest way in may be lower. It lay 2.9 Å from the slab, and at -0.30 eV against the free molecule in rev-vdW-DF2. So no clear barrier over the gas was seen, but the potential may hide one further in.", "rates": {"about": "By transition-state theory, at kT/h over the highest in free energy of the top and the two sides, with no tunnelling, diffusion or count of equivalent paths. Where two fragments meet, a constant is per site, and is to be multiplied by both coverages. The adsorbate's atoms vibrate harmonically on a rigid slab, with imaginary modes and those under 50 cm⁻¹ raised to that, which understates the entropy of what is loosely bound. They leave out the layer's own vibrations and the entropy of its arrangements. The products apart have no energy here, so no rise to them is counted.", "°C": [200, 300, 400], "forward": {"rev-vdW-DF2_zero_point_change_to_the_top_eV": -0.11, "rev-vdW-DF2_prefactor_over_the_top_at_300_°C_per_s": "1.4e+14", "log10_rate_constant_per_s": {"rev-vdW-DF2": [-1.6, 1.2, 3.2], "r²SCAN+rVV10": [-3.6, -0.5, 1.8], "optB88-vdW": [-2.5, 0.5, 2.6], "RPBE": [5.0, 6.6, 7.8], "range": [8.6, 7.1, 6.0], "range_without_RPBE": [2.0, 1.7, 1.4]}}, "from_the_gas": {"about": "Of an ideal gas that is trapped at every collision, and then either leaves or takes this step, on 15 sites a nm². It assumes a free way to where the path begins, which may be a ready hole in the layer, so the real chance may be orders of magnitude lower.", "collisions_per_site_and_s_at_10_Pa": [8600.0, 7800.0, 7200.0], "log10_chance_per_collision_if_the_way_in_is_free": {"rev-vdW-DF2": [0.0, 0.0, 0.0], "r²SCAN+rVV10": [0.0, 0.0, 0.0], "optB88-vdW": [0.0, 0.0, 0.0], "RPBE": [-3.8, -3.7, -3.7], "range": [3.8, 3.7, 3.7], "range_without_RPBE": [0.0, 0.0, 0.0]}}}, "in_rev-vdW-DF2": {"apart": {"AlH3(N(CH3)3)*": "Al to 3 Mo; H to 1 Mo (×3)"}, "along_the_path": {"before": {"eV_against_the_top_on_the_structures_mesh": -1.35, "parting_Al1–N6_Å": 2.06, "bonded": "Al to 3 Mo; H to 1 Mo (×3)"}, "top": {"eV_against_the_top_on_the_structures_mesh": 0.0, "parting_Al1–N6_Å": 3.78, "bonded": "Al to 3 Mo; H to 1 Mo (×3)"}}, "at_the_top": {"bonds_to_the_slab_Å": {"Al1–Mo(s)": [2.56, 2.56, 2.62], "H15–Mo(s)": [1.91], "H16–Mo(s)": [1.94], "H17–Mo(s)": [1.94]}, "own_bonds_Å": {"C2–N6": 1.46, "N6–C7": 1.45, "N6–C11": 1.46, "Al1–H15": 1.73, "Al1–H16": 1.71, "Al1–H17": 1.71}, "bader_charge_e": -0.07, "bader_charges_e": {"Al1": 1.81, "C2": 0.34, "N6": -0.98, "C7": 0.34, "C11": 0.34}, "work_function_eV": {"the_layer_alone": 4.17, "with_it": 3.73}, "wavenumbers_cm-1": "37i 25 34 47 64 69 181 250 261 274 275 293 351 387 414 417 447 620 817 959 975 1031 1032 1037 1074 1087 1088 1168 1264 1264 1307 1392 1393 1397 1428 1428 1429 1430 1434 1447 1457 1458 2811 2812 2826 2967 2968 2969 3011 3013 3014", "to_the_nearest_spectators_Å": ["H16–I(l) 3.34", "H17–I(l) 3.36", "Al1–I(l) 4.01"], "structure_Å": "Al1 0.00 0.00 1.82; C2 0.13 1.25 6.06; H3 0.13 1.32 7.17; H4 1.04 1.72 5.67; H5 -0.74 1.82 5.68; N6 0.05 -0.12 5.59; C7 1.21 -0.90 6.00; H8 1.15 -1.91 5.57; H9 1.30 -0.99 7.10; H10 2.13 -0.42 5.62; C11 -1.20 -0.76 6.00; H12 -1.29 -0.85 7.10; H13 -1.25 -1.77 5.56; H14 -2.05 -0.18 5.62; H15 -1.42 1.00 1.82; H16 -0.45 -1.65 1.85; H17 1.40 0.98 1.86; Mo(s) -0.47 -1.64 -0.09; Mo(s) -1.47 1.04 -0.09; Mo(s) 1.39 0.99 -0.09; I(l) -0.57 -4.96 2.27; I(l) 4.51 2.19 2.26; I(l) 3.25 -2.30 2.31"}}, "doubts": ["Some of these results are doubtful; see the notes after them."], "notes_on_the_results": {"doubts": ["On PET-MAD 11 of 56 starts of AlH3(N(CH3)3)* broke up, so it may split where it reaches the slab, as most of those starts put it in a ready hole in the layer. Its state is only the lowest that stayed whole.", "In rev-vdW-DF2 1 of 3 starts of AlH3(N(CH3)3)* on the clean face didn't stay as they were. The lowest of those became AlH2(N(CH3)3)* + H*, 0.11 eV above the given state, which may be short-lived.", "On PET-MAD 71 of 112 starts of AlH3(N(CH3)3)* on the clean face broke up, so it may split as it lands. Its state is only the lowest that stayed whole."]}, "run_times": ["a search for a fragment's layers with the learned potential PET-MAD (74 atoms): 528 s on 16 vCPUs (AMD EPYC).", "anneals by molecular dynamics, and relaxations with a learned potential, and not DFT (70 atoms): 91 s on one shared H100.", "relaxations with a learned potential, and not DFT (70 atoms): 1 s on one shared H100.", "rev-vdW-DF2 relaxation of a slab in our DFT code, 5 runs (70 atoms): 46 to 141 s each on 16 vCPUs (AMD EPYC).", "rev-vdW-DF2 single point on a slab in our DFT code, with a search for lower electronic states, 4 runs (70 to 87 atoms): 26 to 440 s each on 16 vCPUs (AMD EPYC, Intel Xeon).", "a search for a fragment's poses with the learned potential PET-MAD (81 atoms): 736 s on 16 vCPUs (Intel Xeon).", "a search for a step's saddles with the learned potential PET-MAD, 3 runs (81 to 87 atoms): 1,007 to 4,155 s each on 16 vCPUs (AMD EPYC, Intel Xeon).", "a search for a fragment's poses among spectators with the learned potential PET-MAD (87 atoms): 761 s on 16 vCPUs (AMD EPYC).", "rev-vdW-DF2 search for a saddle and its ends in our DFT code, with the learned potential PET-MAD choosing the steps (87 atoms): 404 s on 16 vCPUs (AMD EPYC).", "r²SCAN+rVV10 single point on a slab in our DFT code, with a search for lower electronic states, 2 runs (70 to 87 atoms): 209 to 741 s each on 16 vCPUs (AMD EPYC, Intel Xeon).", "optB88-vdW single point on a slab in our DFT code, with a search for lower electronic states, 2 runs (70 to 87 atoms): 52 to 115 s each on 16 vCPUs (AMD EPYC, Intel Xeon).", "RPBE single point on a slab in our DFT code, with a search for lower electronic states, 2 runs (70 to 87 atoms): 98 to 104 s each on 16 vCPUs (AMD EPYC, Intel Xeon).", "rev-vdW-DF2 force constants of an adsorbate by finite differences in our DFT code, 3 runs (87 atoms): 385 to 1,565 s each on 16 vCPUs (AMD EPYC, Intel Xeon)."]}